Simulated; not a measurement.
{"case": "O as an interstitial at the interface of Si₀.₅Ge₀.₅ on Si(110)", "method": "The results below are calculated by density functional theory, and not measured. Each follows the name of its functional. The learned potential PET-MAD relaxed 201 starting structures. From its lowest, the roomiest holes and displacements of the best, r²SCAN in our DFT code (PAW, 500 eV, Gaussian smearing of 0.1 eV) relaxed 24 to 0.02 eV/Å on a shifted 3×3 k-mesh, and gave the listed sites' values on 7×7. The cell keeps the clean superlattice's size. HSE06, also in our DFT code, ran on the whole cell at r²SCAN's structures. Its value is its difference from r²SCAN on 2×2, added to r²SCAN's. Taking that on 2×2 with another shift instead moves the energies and shifts that are given by up to 0.01 eV. Band edges are the bulk crystal's in the same functional, placed in the cell by the potential at its atoms. For the lower density, only each region's lowest site, and any undistorted rival of a distorted one, were relaxed again by r²SCAN in a wider cell, with spin where they had it and values on 3×4. The meshes leave a change of under about 0.03 eV between the densities unresolved. A site has spin only where a moment is given. Nothing has spin–orbit coupling.", "check_against_measurements": "Eight partition energies, of B, P and As between Si or Ge and SiGe and of Be and Zn at junctions on GaAs and InP, were compared with values worked out from measured concentrations, after scaling to the measured alloy where that differed. r²SCAN had the preferred side right in all eight and missed them by 0.05 eV (root mean square), and HSE06 by 0.07 eV, against 0.12 eV for guessing no preference. Arsenic was tested only against Ge, and the values on Si are means over two ordered alloys, of which that with 25% Ge gave P no preference. No measurement tested the segregation energies to the interface itself, the shifts, the offsets, any interstitial, any other dopant or host, or any other sort of junction.", "numerical_checks": "In 13 cases at such junctions, r²SCAN single points in VASP came within 0.02 eV of our DFT code's for one segregation energy each and any shift, and a finer k-mesh moved those by up to 0.02 eV. A longer search found no lower site for that energy. In eight more, with Li, Na, Cu, Br, Tl, Pb, Sc and Cd, r²SCAN in VASP came within 0.03 eV.", "limits": "This is one ordered interface at 0 K, with one dopant atom in each cell. It has no steps, dislocations, vacancies, clusters or second phases, which can dominate a real sample, and nothing tests whether so much of the dopant would dissolve.", "interface": "Calculated figures here are r²SCAN's, unless another method is named. The cell is a coherent (110) superlattice of 27 Å of Si and 28 Å of Si₀.₅Ge₀.₅, in the diamond structure, at r²SCAN's lattice constant of Si (a = 5.444 Å). The Si₀.₅Ge₀.₅ is compressed by 1.9% in the plane. The Si₀.₅Ge₀.₅ is an ordered stand-in for the random alloy, in which every atom has two Ge and two Si neighbours. The atoms and the period were relaxed in r²SCAN from the ideal lattice's sites. No intermixed or stepped interface was tried, and there are no dislocations.", "definitions": "The segregation energy is that of the cell with O on the lowest site found at the interface, less that with it on the lowest found in one side's interior, both as an interstitial. It is negative where the dopant prefers the interface, which reaches from about 3.9 Å under the boundary to 3.9 Å over it. The boundary is the height at which Si, below, meets Si₀.₅Ge₀.₅. The energies in sites count from that lowest site at the interface. Every cell is neutral and has one dopant, so in an interior too the dopants form a sheet. Its carriers can pass to the other side, 1 to 2 nm away, so that reference isn't a bulk crystal's at a set Fermi level. The shift is the rise that the dopant gives to the bands of Si₀.₅Ge₀.₅ against those of Si, from the electrostatic potential at each side's deep atoms, followed along its slope to the boundary. Only one of the cell's two interfaces is doped. An offset is the edge of Si₀.₅Ge₀.₅ less that of Si. O was also tried in place of Ge or Si, with DFT only where the potential put that near the lowest. Sites that replace different atoms are compared at the chemical potentials that the crystals Si and SiGe set.", "warnings": ["The alloy is one ordered arrangement. In r²SCAN two such alloys on Si departed from a steady trend with Ge by about 0.1 eV in the conduction offset and 0.06 eV in donors' energies, so smaller values needn't have a random alloy's sign."], "dopant_density_in_1e14_per_cm2": 1.19, "segregation_energy_eV": {"from the interior of Si": {"r2SCAN": -0.19, "HSE06": -0.2}, "from the interior of Si₀.₅Ge₀.₅": {"r2SCAN": 0.02, "HSE06": 0.02}}, "band_offset_shift_eV": {"r2SCAN": 0.0, "HSE06": 0.0}, "lowest_site_at_the_interface": {"relaxed_in": "r2SCAN", "place": "the interface", "sort": "as an interstitial", "height_over_the_boundary_A": 2.0, "neighbours": "2 Si at 1.61 Å"}, "partition_energy_eV": {"inside Si₀.₅Ge₀.₅ less inside Si": {"r2SCAN": -0.21, "HSE06": -0.22}}, "band_offsets_eV": {"r2SCAN": {"clean": {"valence": 0.4, "conduction": -0.02}, "doped": {"valence": 0.4, "conduction": -0.02}}, "HSE06": {"clean": {"valence": 0.43, "conduction": -0.05}, "doped": {"valence": 0.43, "conduction": -0.05}}}, "at_a_lower_density_in_r2SCAN": {"dopant_density_in_1e14_per_cm2": 0.6, "segregation_energy_eV": {"from the interior of Si": -0.2, "from the interior of Si₀.₅Ge₀.₅": 0.02}, "band_offset_shift_eV": 0.0, "neighbours_at_the_interface": "2 Si at 1.61 Å"}, "sites": [{"relaxed_in": "r2SCAN", "place": "the interior of Si", "sort": "as an interstitial", "height_over_the_boundary_A": -15.4, "neighbours": "2 Si at 1.61 Å", "counts_as_the_interface": false, "energy_eV": {"r2SCAN": 0.19, "HSE06": 0.2}}, {"relaxed_in": "r2SCAN", "place": "the interior of Si", "sort": "as an interstitial", "height_over_the_boundary_A": -14.4, "neighbours": "2 Si at 1.61 Å", "counts_as_the_interface": false, "energy_eV": {"r2SCAN": 0.33}}, {"relaxed_in": "r2SCAN", "place": "the interface", "sort": "as an interstitial", "height_over_the_boundary_A": -3.7, "neighbours": "2 Si at 1.61 Å", "counts_as_the_interface": true, "energy_eV": {"r2SCAN": 0.19}, "band_offset_shift_eV": {"r2SCAN": 0.01}}, {"relaxed_in": "r2SCAN", "place": "the interface", "sort": "as an interstitial", "height_over_the_boundary_A": -1.9, "neighbours": "2 Si at 1.61 Å", "counts_as_the_interface": true, "energy_eV": {"r2SCAN": 0.17}, "band_offset_shift_eV": {"r2SCAN": 0.0}}, {"relaxed_in": "r2SCAN", "place": "the interface", "sort": "as an interstitial", "height_over_the_boundary_A": 0.2, "neighbours": "2 Si at 1.62 Å", "counts_as_the_interface": true, "energy_eV": {"r2SCAN": 0.11, "HSE06": 0.11}, "band_offset_shift_eV": {"r2SCAN": 0.01, "HSE06": 0.01}}, {"relaxed_in": "r2SCAN", "place": "the interface", "sort": "as an interstitial", "height_over_the_boundary_A": 2.0, "neighbours": "2 Si at 1.61 Å", "counts_as_the_interface": true, "energy_eV": {"r2SCAN": 0.0, "HSE06": 0.0}, "band_offset_shift_eV": {"r2SCAN": 0.0, "HSE06": 0.0}}, {"relaxed_in": "r2SCAN", "place": "the interior of Si₀.₅Ge₀.₅", "sort": "as an interstitial", "height_over_the_boundary_A": 13.9, "neighbours": "2 Si at 1.61 Å", "counts_as_the_interface": false, "energy_eV": {"r2SCAN": -0.02, "HSE06": -0.02}}], "change_in_an_electrons_potential_energy": {"about": "In r²SCAN, with the dopant on that lowest site: the median over the other atoms in slices of 4 Å, against the deep atoms of Si.", "height_over_the_boundary_A": [-25, -21, -17, -13, -10, -6, -2, 2, 6, 10, 14, 18, 22, 26], "eV": [0.0, 0.0, 0.0, 0.0, 0.0, 0.0, 0.01, -0.05, 0.0, 0.0, 0.0, 0.0, 0.0, 0.0]}, "structures": {"about": "Cartesian positions in Å, both relaxed in r²SCAN. The doped one has the lowest site at the interface, and began from PET-MAD's relaxed structure. Atoms count from 1.", "cell": [[9.4299, 0.0, 0.0], [3.1433, 8.8906, 0.0], [0.0, 0.0, 54.6687]], "boundary_z": 26.69, "clean": ["Si -0.005 0.027 0.717", "Si 6.281 4.472 0.716", "Si 7.075 6.684 0.699", "Si 0.789 2.239 0.699", "Si 7.074 -0.026 0.715", "Si 3.931 4.419 0.716", "Si 3.139 2.206 0.699", "Si 9.425 6.651 0.699", "Si 3.927 7.781 2.624", "Si 7.071 3.336 2.623", "Si 6.283 7.784 2.625", "Si 9.427 3.339 2.625", "Si 6.286 1.110 2.623", "Si 3.143 5.555 2.623", "Si 3.930 1.107 2.626", "Si 10.217 5.553 2.626", "Si 3.141 2.226 4.546", "Si 9.428 6.671 4.546", "Si 7.071 6.665 4.545", "Si 0.784 2.220 4.545", "Si 7.072 0.003 4.551", "Si 3.928 4.448 4.551", "Si -0.001 -0.003 4.551", "Si 6.285 4.442 4.551", "Si 3.927 1.112 6.471", "Si 10.214 5.557 6.471", "Si 6.286 7.778 6.470", "Si 9.429 3.333 6.471", "Si 3.928 7.778 6.476", "Si 7.072 3.333 6.476", "Si 6.284 1.112 6.475", "Si 3.141 5.557 6.475", "Si -0.002 0.000 8.399", "Si 6.285 4.446 8.399", "Si 7.071 6.668 8.397", "Si 0.784 2.223 8.398", "Si 7.070 -0.001 8.399", "Si 3.927 4.445 8.399", "Si 3.141 2.222 8.397", "Si 9.428 6.667 8.398", "Si 3.927 7.779 10.324", "Si 7.070 3.335 10.324", "Si 6.284 7.779 10.323", "Si 9.428 3.334 10.323", "Si 6.285 1.111 10.324", "Si 3.142 5.556 10.324", "Si 3.927 1.111 10.323", "Si 10.214 5.556 10.323", "Si 3.141 2.222 12.249", "Si 9.427 6.668 12.248", "Si 7.070 6.668 12.249", "Si 0.783 2.223 12.249", "Si 7.070 0.000 12.249", "Si 3.926 4.445 12.250", "Si -0.002 0.000 12.249", "Si 6.284 4.445 12.250", "Si 3.927 1.112 14.175", "Si 10.213 5.557 14.175", "Si 6.284 7.780 14.175", "Si 9.428 3.334 14.175", "Si 3.927 7.779 14.174", "Si 7.070 3.334 14.174", "Si 6.285 1.111 14.174", "Si 3.141 5.557 14.175", "Si -0.002 0.000 16.099", "Si 6.284 4.445 16.099", "Si 7.070 6.668 16.100", "Si 0.784 2.223 16.100", "Si 7.071 0.000 16.099", "Si 3.927 4.446 16.100", "Si 3.141 2.223 16.100", "Si 9.428 6.668 16.100", "Si 3.928 7.780 18.024", "Si 7.071 3.335 18.024", "Si 6.285 7.779 18.025", "Si 9.429 3.334 18.026", "Si 6.284 1.112 18.024", "Si 3.141 5.557 18.025", "Si 3.927 1.112 18.025", "Si 10.214 5.557 18.026", "Si 3.142 2.222 19.952", "Si 9.428 6.667 19.952", "Si 7.070 6.670 19.952", "Si 0.784 2.225 19.953", "Si 7.071 -0.001 19.948", "Si 3.928 4.444 19.948", "Si -0.002 0.002 19.948", "Si 6.285 4.447 19.947", "Si 3.931 1.111 21.878", "Si 10.218 5.557 21.878", "Si 6.282 7.781 21.878", "Si 9.425 3.336 21.878", "Si 3.924 7.781 21.872", "Si 7.068 3.335 21.872", "Si 6.287 1.111 21.872", "Si 3.145 5.556 21.871", "Si -0.001 0.000 23.800", "Si 6.286 4.444 23.800", "Si 7.075 6.664 23.797", "Si 0.789 2.219 23.797", "Si 7.069 0.002 23.800", "Si 3.926 4.448 23.799", "Si 3.139 2.228 23.797", "Si 9.426 6.672 23.798", "Si 3.951 7.768 25.707", "Si 7.095 3.322 25.707", "Si 6.302 7.777 25.722", "Si 9.446 3.332 25.723", "Si 6.261 1.124 25.707", "Si 3.118 5.570 25.707", "Si 3.910 1.114 25.724", "Si 10.197 5.559 25.725", "Si 3.135 2.179 27.680", "Si 9.421 6.624 27.680", "Si 7.078 6.714 27.679", "Si 0.792 2.268 27.680", "Ge 7.046 -0.019 27.652", "Ge 3.903 4.426 27.652", "Ge 0.027 0.020 27.653", "Ge 6.314 4.465 27.653", "Si 3.910 1.106 29.634", "Si 10.197 5.550 29.634", "Si 6.304 7.786 29.634", "Si 9.448 3.340 29.634", "Ge 3.934 7.807 29.676", "Ge 7.077 3.361 29.676", "Ge 6.281 1.085 29.675", "Ge 3.138 5.530 29.675", "Si -0.010 -0.020 31.660", "Si 6.276 4.426 31.659", "Ge 7.048 6.665 31.608", "Ge 0.762 2.220 31.610", "Si 7.082 0.020 31.659", "Si 3.939 4.466 31.659", "Ge 3.168 2.227 31.609", "Ge 9.454 6.671 31.609", "Si 3.911 7.775 33.597", "Si 7.055 3.330 33.596", "Ge 6.280 7.756 33.635", "Ge 9.424 3.311 33.637", "Si 6.305 1.117 33.596", "Si 3.161 5.562 33.596", "Ge 3.936 1.135 33.636", "Ge 10.222 5.581 33.636", "Si 3.133 2.206 35.616", "Si 9.420 6.652 35.617", "Si 7.083 6.686 35.616", "Si 0.796 2.240 35.617", "Ge 7.048 0.000 35.573", "Ge 3.906 4.445 35.572", "Ge 0.024 0.000 35.573", "Ge 6.311 4.446 35.573", "Si 3.911 1.108 37.553", "Si 10.198 5.553 37.553", "Si 6.305 7.785 37.554", "Si 9.449 3.340 37.554", "Ge 3.936 7.802 37.600", "Ge 7.080 3.358 37.599", "Ge 6.280 1.089 37.600", "Ge 3.137 5.533 37.599", "Si -0.010 -0.015 39.578", "Si 6.277 4.431 39.577", "Ge 7.048 6.670 39.532", "Ge 0.762 2.225 39.533", "Si 7.083 0.016 39.578", "Si 3.940 4.462 39.578", "Ge 3.167 2.223 39.532", "Ge 9.453 6.668 39.531", "Si 3.911 7.776 41.514", "Si 7.054 3.331 41.514", "Ge 6.280 7.758 41.561", "Ge 9.423 3.313 41.561", "Si 6.305 1.116 41.515", "Si 3.162 5.562 41.514", "Ge 3.937 1.135 41.560", "Ge 10.223 5.581 41.559", "Si 3.133 2.208 43.538", "Si 9.419 6.652 43.538", "Si 7.083 6.684 43.539", "Si 0.796 2.239 43.538", "Ge 7.048 0.001 43.494", "Ge 3.905 4.447 43.493", "Ge 0.024 0.000 43.492", "Ge 6.310 4.445 43.492", "Si 3.909 1.107 45.475", "Si 10.197 5.552 45.475", "Si 6.306 7.783 45.476", "Si 9.450 3.338 45.477", "Ge 3.938 7.803 45.519", "Ge 7.081 3.358 45.519", "Ge 6.278 1.091 45.519", "Ge 3.135 5.535 45.519", "Si -0.011 -0.015 47.496", "Si 6.276 4.430 47.496", "Ge 7.049 6.669 47.456", "Ge 0.761 2.224 47.457", "Si 7.082 0.015 47.495", "Si 3.939 4.460 47.495", "Ge 3.167 2.221 47.456", "Ge 9.455 6.666 47.455", "Si 3.907 7.776 49.432", "Si 7.051 3.331 49.432", "Ge 6.276 7.758 49.482", "Ge 9.419 3.314 49.483", "Si 6.309 1.114 49.433", "Si 3.166 5.559 49.433", "Ge 3.941 1.134 49.483", "Ge 10.228 5.580 49.483", "Si 3.131 2.207 51.458", "Si 9.417 6.652 51.458", "Si 7.083 6.683 51.457", "Si 0.797 2.238 51.458", "Ge 7.046 0.003 51.416", "Ge 3.902 4.449 51.417", "Ge 0.027 -0.004 51.415", "Ge 6.313 4.441 51.415", "Si 3.885 1.119 53.412", "Si 10.172 5.564 53.412", "Si 6.331 7.771 53.412", "Si 9.474 3.326 53.412", "Ge 3.956 7.799 53.439", "Ge 7.099 3.354 53.439", "Ge 6.260 1.093 53.438", "Ge 3.116 5.539 53.439"], "doped": ["Si -0.009 0.021 0.713", "Si 6.277 4.467 0.713", "Si 7.072 6.678 0.699", "Si 0.785 2.233 0.699", "Si 7.071 -0.032 0.716", "Si 3.928 4.413 0.715", "Si 3.134 2.201 0.697", "Si 9.421 6.646 0.697", "Si 3.921 7.780 2.619", "Si 7.064 3.334 2.619", "Si 6.276 7.784 2.619", "Si 9.419 3.338 2.619", "Si 6.279 1.109 2.617", "Si 3.135 5.555 2.617", "Si 3.924 1.106 2.621", "Si 10.211 5.551 2.621", "Si 3.132 2.231 4.534", "Si 9.418 6.676 4.535", "Si 7.062 6.668 4.537", "Si 0.775 2.223 4.536", "Si 7.062 0.006 4.542", "Si 3.919 4.452 4.542", "Si -0.012 0.002 4.540", "Si 6.275 4.447 4.540", "Si 3.914 1.120 6.457", "Si 10.201 5.566 6.458", "Si 6.272 7.788 6.456", "Si 9.415 3.343 6.455", "Si 3.916 7.787 6.463", "Si 7.059 3.342 6.463", "Si 6.271 1.121 6.461", "Si 3.128 5.567 6.460", "Si -0.018 0.015 8.380", "Si 6.268 4.460 8.380", "Si 7.055 6.682 8.381", "Si 0.768 2.237 8.379", "Si 7.055 0.012 8.382", "Si 3.911 4.458 8.381", "Si 3.125 2.236 8.376", "Si 9.411 6.682 8.378", "Si 3.908 7.797 10.302", "Si 7.051 3.352 10.302", "Si 6.265 7.798 10.300", "Si 9.408 3.353 10.299", "Si 6.265 1.130 10.301", "Si 3.121 5.576 10.299", "Si 3.908 1.129 10.299", "Si 10.194 5.575 10.302", "Si 3.118 2.246 12.216", "Si 9.404 6.692 12.221", "Si 7.048 6.690 12.224", "Si 0.761 2.246 12.221", "Si 7.048 0.023 12.224", "Si 3.904 4.468 12.221", "Si -0.025 0.024 12.221", "Si 6.261 4.469 12.221", "Si 3.902 1.138 14.137", "Si 10.187 5.585 14.145", "Si 6.258 7.807 14.144", "Si 9.401 3.363 14.140", "Si 3.901 7.807 14.143", "Si 7.044 3.361 14.143", "Si 6.258 1.140 14.143", "Si 3.114 5.586 14.140", "Si -0.031 0.034 16.062", "Si 6.254 4.478 16.062", "Si 7.041 6.699 16.068", "Si 0.755 2.255 16.062", "Si 7.042 0.032 16.068", "Si 3.897 4.478 16.061", "Si 3.111 2.256 16.052", "Si 9.397 6.702 16.065", "Si 3.895 7.817 17.985", "Si 7.038 3.371 17.985", "Si 6.252 7.815 17.990", "Si 9.394 3.373 17.980", "Si 6.252 1.149 17.988", "Si 3.106 5.596 17.979", "Si 3.895 1.146 17.970", "Si 10.179 5.595 17.990", "Si 3.105 2.264 19.880", "Si 9.389 6.713 19.911", "Si 7.032 6.708 19.919", "Si 0.747 2.266 19.902", "Si 7.037 0.042 19.913", "Si 3.890 4.487 19.897", "Si -0.036 0.043 19.904", "Si 6.246 4.486 19.904", "Si 3.895 1.151 21.789", "Si 10.173 5.607 21.834", "Si 6.244 7.822 21.845", "Si 9.383 3.389 21.817", "Si 3.888 7.827 21.829", "Si 7.026 3.379 21.829", "Si 6.251 1.153 21.839", "Si 3.098 5.607 21.813", "Si -0.036 0.064 23.747", "Si 6.226 4.495 23.746", "Si 7.034 6.709 23.775", "Si 0.744 2.277 23.728", "Si 7.032 0.046 23.775", "Si 3.875 4.501 23.732", "Si 3.097 2.276 23.680", "Si 9.384 6.718 23.762", "Si 3.924 7.846 25.651", "Si 7.019 3.367 25.648", "Si 6.274 7.812 25.717", "Si 9.351 3.394 25.629", "Si 6.227 1.155 25.696", "Si 3.081 5.671 25.616", "Si 3.874 1.153 25.577", "Si 10.160 5.603 25.684", "Si 2.976 2.382 27.341", "Si 9.411 6.629 27.672", "Si 7.070 6.717 27.686", "Si 0.670 2.330 27.567", "Ge 7.028 -0.010 27.657", "Ge 3.870 4.544 27.539", "Ge 0.022 0.037 27.641", "Ge 6.284 4.464 27.639", "Si 4.051 0.886 29.984", "Si 10.198 5.539 29.628", "Si 6.327 7.648 29.730", "Si 9.453 3.327 29.613", "Ge 3.952 7.788 29.680", "Ge 7.070 3.331 29.679", "Ge 6.381 1.015 29.769", "Ge 3.140 5.501 29.656", "Si 0.055 -0.073 31.702", "Si 6.292 4.335 31.705", "Ge 7.077 6.552 31.694", "Ge 0.795 2.177 31.598", "Si 7.163 -0.048 31.736", "Si 3.957 4.412 31.660", "Ge 3.204 2.163 31.775", "Ge 9.483 6.621 31.636", "Si 3.959 7.719 33.638", "Si 7.081 3.254 33.640", "Ge 6.320 7.693 33.697", "Ge 9.452 3.255 33.642", "Si 6.340 1.047 33.657", "Si 3.192 5.510 33.607", "Ge 3.971 1.073 33.771", "Ge 10.253 5.523 33.660", "Si 3.155 2.160 35.709", "Si 9.453 6.588 35.649", "Si 7.118 6.623 35.667", "Si 0.819 2.191 35.639", "Ge 7.083 -0.066 35.625", "Ge 3.931 4.396 35.596", "Ge 0.057 -0.051 35.608", "Ge 6.337 4.389 35.608", "Si 3.936 1.057 37.626", "Si 10.225 5.498 37.586", "Si 6.333 7.733 37.597", "Si 9.470 3.288 37.579", "Ge 3.966 7.754 37.635", "Ge 7.103 3.305 37.635", "Ge 6.304 1.037 37.640", "Ge 3.163 5.488 37.623", "Si 0.012 -0.061 39.608", "Si 6.297 4.383 39.608", "Ge 7.073 6.620 39.571", "Ge 0.783 2.177 39.560", "Si 7.106 -0.030 39.614", "Si 3.961 4.419 39.605", "Ge 3.187 2.182 39.586", "Ge 9.477 6.622 39.560", "Si 3.930 7.735 41.544", "Si 7.071 3.288 41.544", "Ge 6.297 7.717 41.589", "Ge 9.439 3.272 41.582", "Si 6.324 1.074 41.545", "Si 3.181 5.522 41.539", "Ge 3.957 1.093 41.602", "Ge 10.244 5.538 41.586", "Si 3.147 2.172 43.569", "Si 9.435 6.616 43.560", "Si 7.099 6.648 43.564", "Si 0.811 2.205 43.560", "Ge 7.065 -0.038 43.520", "Ge 3.921 4.410 43.516", "Ge 0.040 -0.034 43.516", "Ge 6.325 4.411 43.516", "Si 3.921 1.076 45.502", "Si 10.208 5.522 45.496", "Si 6.319 7.753 45.497", "Si 9.461 3.308 45.494", "Ge 3.951 7.771 45.539", "Ge 7.094 3.325 45.539", "Ge 6.289 1.059 45.538", "Ge 3.145 5.506 45.535", "Si -0.003 -0.041 47.510", "Si 6.284 4.404 47.510", "Ge 7.058 6.642 47.474", "Ge 0.771 2.197 47.473", "Si 7.092 -0.010 47.512", "Si 3.948 4.436 47.511", "Ge 3.175 2.198 47.474", "Ge 9.463 6.643 47.470", "Si 3.912 7.755 49.445", "Si 7.055 3.310 49.445", "Ge 6.279 7.738 49.493", "Ge 9.422 3.293 49.492", "Si 6.314 1.094 49.444", "Si 3.171 5.540 49.443", "Ge 3.947 1.112 49.497", "Ge 10.233 5.557 49.495", "Si 3.132 2.192 51.465", "Si 9.419 6.637 51.463", "Si 7.086 6.668 51.465", "Si 0.799 2.223 51.465", "Ge 7.048 -0.013 51.425", "Ge 3.905 4.432 51.424", "Ge 0.028 -0.018 51.422", "Ge 6.315 4.427 51.422", "Si 3.883 1.108 53.417", "Si 10.170 5.553 53.416", "Si 6.329 7.762 53.414", "Si 9.472 3.316 53.414", "Ge 3.955 7.787 53.443", "Ge 7.098 3.342 53.443", "Ge 6.257 1.083 53.440", "Ge 3.114 5.528 53.440", "O 3.475 1.675 28.701"]}, "run_times": ["r²SCAN relaxation in our DFT code, 25 runs (224 to 225 atoms): 163 to 1,133 s each on 16 vCPUs (AMD EPYC).", "search of the dopant's sites with the learned potential PET-MAD (224 atoms): 525 s on 16 vCPUs (Intel Xeon).", "r²SCAN single point in our DFT code, 19 runs (224 to 449 atoms): 175 to 778 s each on 32 vCPUs (AMD EPYC).", "HSE06 single point in our DFT code, 10 runs (224 to 225 atoms): 132 to 189 s each on 32 vCPUs (AMD EPYC).", "r²SCAN single point in our DFT code, 10 runs (224 to 225 atoms): 70 to 115 s each on 16 vCPUs (AMD EPYC).", "r²SCAN relaxation in our DFT code, 4 runs (448 to 449 atoms): 225 to 570 s each on 32 vCPUs (AMD EPYC).", "r²SCAN band edges of a bulk crystal in our DFT code, 4 runs (2 to 8 atoms): 4 to 18 s each on 16 vCPUs (AMD EPYC).", "HSE06 band edges of a bulk crystal in our DFT code, 2 runs (2 to 8 atoms): 6 to 24 s each on 16 vCPUs (AMD EPYC)."]}